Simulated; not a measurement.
{"formula": "YAuSnSeS2", "space_group": "Cmcm", "property": "band gap", "method": {"name": "HSE06, without phonons or spin–orbit coupling, but for the values that name the coupling", "program": "dft", "known_error": "In our tests on 27 semiconductors to which it gave under 1 eV, HSE06 missed the measured gap by 0.2 eV on average."}, "notes": ["The change that spin–orbit coupling makes to the gap is from HSE06 made self-consistent with it.", "In our tests on 16 gaps under 4 eV, HSE06 with the coupling was 0.2 eV narrower than measured on average, and it can be 1 eV narrower in an ionic crystal.", "Coordinates of k are in the reciprocal axes of the conventional cell."], "values": {"band_gap_eV": 0.92, "gap_type": "indirect", "valence_top_at": "Γ", "conduction_bottom_at": "zone-boundary point k = (0.5, 0.5, 0)", "least_direct_gap_eV": 1.37, "least_direct_gap_at": "Γ", "band_gap_with_spin_orbit_eV": 0.85, "least_direct_gap_with_spin_orbit_eV": 1.31}, "structure": {"cell": {"a": 4.072, "b": 14.024, "c": 10.43}, "sites": [["Y", "4a", 0, 0, 0], ["Au", "4c", 0, 0.3531, 0.25], ["Sn", "4c", 0, 0.7028, 0.25], ["Se", "4c", 0, 0.0676, 0.25], ["S", "8f", 0, 0.3684, 0.0257]], "relaxed_in": "r²SCAN+rVV10", "starting_structure": "a calculated one from the Open Quantum Materials Database"}, "ground_state": {"method": "r²SCAN+rVV10", "program": "dft", "energy_above_hull_meV_per_atom": 112, "band_gap_eV": 0.65, "band_gap_with_spin_orbit_eV": 0.58, "magnetic_order": "none"}, "run_times": {"this_property": ["HSE06 single point with band energies, 2 runs (12 atoms): 8 s (12 k-points, bands at 1 k-point) and 28 s (81 k-points, bands at 4 k-points) on 16 vCPUs (AMD EPYC).", "HSE06+SOC single point with band energies (12 atoms, 12 k-points, bands at 1 k-point): 58 s on 16 vCPUs (AMD EPYC).", "Together these used 25 vCPU-minutes."]}}